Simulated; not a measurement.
{"formula": "K2CuCoF6", "space_group": "P4/mmm", "property": "band gap", "method": {"name": "HSE06, without phonons or spin–orbit coupling", "program": "dft", "known_error": "In our tests on 44 magnetic insulators of 3d metals, HSE06 missed the measured gap, mostly an edge of absorption, by 0.7 eV on average, and was usually too wide."}, "notes": ["The least direct gap is taken within one spin.", "HSE06 can hold up moments and open a false gap in a compound that is really a metal, as many with one d electron or a mixed valence are.", "The remaining notes are on the crystal's structure and ground state.", "r²SCAN+U can choose the wrong magnetic order, or give one to a crystal that really has none."], "caution": "The crystal's structure or ground state is in some doubt; see the notes after the results.", "structure": {"cell": {"a": 4.064, "c": 7.978}, "sites": [["K", "2g", 0, 0, 0.2439], ["Cu", "1c", 0.5, 0.5, 0], ["Co", "1d", 0.5, 0.5, 0.5], ["F", "2e", 0, 0.5, 0.5], ["F", "2f", 0, 0.5, 0], ["F", "2h", 0.5, 0.5, 0.2457]], "relaxed_in": "r²SCAN+U (U = 2.3 eV on Co)", "starting_structure": "a calculated one, made by putting other elements into a structure from the Materials Project or the Crystallography Open Database and relaxing it with the learned potential PET-OMat"}, "values": {"band_gap_eV": 2.49, "gap_type": "indirect", "valence_top_at": "A", "conduction_bottom_at": "Γ", "least_direct_gap_eV": 3.27, "least_direct_gap_at": "A", "sizes_of_the_largest_moments_within_atomic_spheres_μB": {"Co": 2.65, "Cu": 0.84}}, "ground_state": {"method": "r²SCAN+U", "program": "dft", "energy_above_hull_meV_per_atom": 15, "band_gap_eV": 0.0, "magnetic_order": "ferrimagnetic"}, "notes_on_the_results": {"notes": ["Both edges belong to the majority spin.", "The structure was relaxed as a metal's, since r²SCAN+U leaves it no gap.", "The remaining notes are on the crystal's structure and ground state.", "The crystal comes out as a metal with its U, which suits insulators: a U favours moments, and an order of charges or orbitals that would open a gap can be missed."]}, "run_times": {"this_property": ["HSE06 single point with band energies (10 atoms, 128 k-points, bands at 4 k-points, spin-polarised): 29 s on 16 vCPUs (AMD EPYC)."]}}